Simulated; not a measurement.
{"formula": "Ni3Cu", "space_group": "I4/mmm", "property": "magnetic ground state among collinear orders", "method": {"name": "r²SCAN", "program": "dft", "known_error": "On metals of V to Ni other than oxides and halides in our tests, it told rightly whether a magnet has a net moment or is an antiferromagnet in 82 of 96, made strong magnets' net moments 14% too large on average, and gave moments to 13 of 22 that have no magnetic order. Its competing phases and elements may have used one too. Put on one zero, their energies agreed within 0.13 meV per atom in nine of ten, but about one magnetic run in fifty ended in another state."}, "notes": ["The moments are spins alone, and a site's is that within a sphere whose radius is about 0.4 of its atom's shortest bond.", "A label such as Ni1 counts that element's sites, in the structure's order.", "Moments that are too large can reverse the polarisation's sign, as they do in iron.", "In our tests r²SCAN made most magnetic metals' net moments too large, a few by over half. A weak moment can be several times too large, and even a large one may not be real."], "caution": "Some of these results are doubtful; see the notes after them.", "structure": {"cell": {"a": 3.507, "c": 6.966}, "sites": [["Ni", "2a", 0, 0, 0], ["Ni", "4d", 0, 0.5, 0.25], ["Cu", "2b", 0, 0, 0.5]], "relaxed_in": "r²SCAN", "starting_structure": "a calculated one from the Materials Project"}, "values": {"magnetic_order": "ferromagnetic", "kind_of_order_is_decided_in_this_method": true, "net_moment_μB_per_formula_unit": 1.91, "magnetisation_T": 0.52, "site_moments_μB": {"Ni1": 0.75, "Ni2": 0.66}, "spin_polarisation_at_fermi_level_percent": -63, "list_of_orders": [{"order": "parallel spins", "energy_meV_per_magnetic_atom": 0}, {"order": "spins opposed in 1/4 of the Ni1–Ni2 pairs at 2.47 Å, 1/4 of the Ni2–Ni2 pairs at 2.48 Å and half of the Ni1–Ni1 pairs at 4.27 Å", "energy_meV_per_magnetic_atom": 41}, {"order": "spins opposed in 1/4 of the Ni1–Ni2 pairs at 2.47 Å, half of the Ni2–Ni2 pairs at 2.48 Å and half of the Ni1–Ni1 pairs at 4.27 Å (0.5 μB on Ni)", "energy_meV_per_magnetic_atom": 55}]}, "ground_state": {"method": "r²SCAN", "program": "dft", "energy_above_hull_meV_per_atom": 41}, "notes_on_the_results": {"notes": ["By their coarse meshes of k-points, the list's energies can be several meV off.", "The polarisation is averaged over about 0.1 eV, and is negative since it favours the minority spin.", "Another structure of this formula, one from Alexandria in space group R-3m, lies 15 meV per atom below the crystal.", "This is the lowest state found from 11 collinear starts. The list's distances and energies, per Ni, are from rougher runs with fewer k-points, on the structure relaxed from parallel spins. With the two compared states relaxed and with the full k-points, the best other state of short period lies 55 meV per Ni higher. An order that turns over less often, as with two layers up and two down, lies closer to parallel spins, at +41 meV per Ni in the rougher runs, but isn't counted as the best other state. The list leaves out further states, from +59 up."]}}